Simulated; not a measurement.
{"formula": "CsTl2NpI8", "space_group": "P-1", "property": "electric field gradients and quadrupole couplings", "method": {"name": "r²SCAN+U (U = 1 eV on Np)", "program": "dft", "known_error": "In our tests on 74 crystals, none a known magnet or with a U, 83 quadrupole couplings lay typically 10% from the measured ones, but small ones can be far off, and in four salts with nearly degenerate d orbitals Fe's Mössbauer splittings were mostly 1.6 to 3 times too large."}, "notes": ["The gradients are for atoms at rest. Vzz is the tensor's principal value of largest size. A coupling is the size of eQVzz/h, for the isotope's tabulated quadrupole moment Q (Stone, IAEA, INDC(NDS)-0833, 2021). A site's number counts its element's sites in the structure's order.", "Spin–orbit coupling is left out, which can move the gradients at and beside Tl, Np and I. In our tests it moved some heavy elements' by next to nothing, and Bi's in Bi₂Se₃ by over half.", "We haven't compared a gradient at Tl with measurement, so the known error doesn't cover it.", "The gradients are those of the magnetic state, whose order, uneven filling of the orbitals or slight distortion can give a site a gradient or an asymmetry that the structure's symmetry forbids. Where it makes a site's atoms differ, the largest is given. An NQR line leaves out the hyperfine field of that order, which would split it.", "The remaining notes are on the crystal's structure and ground state.", "The ground state's moments on neptunium are the spins alone, without the orbital moments that spin–orbit coupling brings. The real moments on neptunium, and their order, may be quite different, or they may vanish.", "r²SCAN+U can choose the wrong magnetic order, or give one to a crystal that really has none."], "caution": "Some of these results are doubtful; see the notes after them.", "structure": {"cell": {"a": 6.707, "b": 8.263, "c": 10.244, "alpha": 88.48, "beta": 71.88, "gamma": 86.08}, "sites": [["Cs", "1a", 0, 0, 0], ["Tl", "2i", 0.3881, 0.5414, 0.311], ["Np", "1f", 0.5, 0, 0.5], ["I", "2i", 0.1755, 0.2707, 0.6144], ["I", "2i", 0.1996, 0.7542, 0.643], ["I", "2i", 0.2448, 0.4982, 0.0061], ["I", "2i", 0.3881, 0.9748, 0.2374]], "relaxed_in": "r²SCAN+U (U = 1 eV on Np)", "starting_structure": "a calculated one from the Alexandria database"}, "values": {"sites": {"Cs": {"Vzz_1e21_V_per_m2": -1.78, "asymmetry": 0.83, "isotope": "133Cs", "quadrupole_coupling_size_MHz": 0.147, "highest_NQR_line_MHz": 0.029}, "Tl": {"Vzz_1e21_V_per_m2": -7.21, "asymmetry": 0.42}, "Np": {"Vzz_1e21_V_per_m2": null}, "I1": {"Vzz_1e21_V_per_m2": 14.7, "asymmetry": 0.25, "Vzz_axis": "towards a neighbouring Np", "isotope": "127I", "quadrupole_coupling_size_MHz": 245, "highest_NQR_line_MHz": 72.5}, "I2": {"Vzz_1e21_V_per_m2": 12.7, "asymmetry": 0.43, "Vzz_axis": "towards a neighbouring Np", "isotope": "127I", "quadrupole_coupling_size_MHz": 211, "highest_NQR_line_MHz": 61.1}, "I3": {"Vzz_1e21_V_per_m2": 66.9, "asymmetry": 0.23, "Vzz_axis": "along a (towards a neighbouring I)", "isotope": "127I", "quadrupole_coupling_size_MHz": 1113, "highest_NQR_line_MHz": 331}, "I4": {"Vzz_1e21_V_per_m2": 16.0, "asymmetry": 0.58, "Vzz_axis": "towards a neighbouring Np", "isotope": "127I", "quadrupole_coupling_size_MHz": 266, "highest_NQR_line_MHz": 75.4}}}, "ground_state": {"method": "r²SCAN+U", "program": "dft", "energy_above_hull_meV_per_atom": 28, "magnetic_order": "ferromagnetic", "kind_of_order_is_decided_in_this_method": false}, "notes_on_the_results": {"notes": ["In 10²¹ V/m², Vzz comes out as +8.06 (asymmetry 0.44) at Np. That isn't given as a value, since the f shell may be partly filled, and this calculation can't be relied on for which of its orbitals are filled.", "By Löwdin's projections, I1's p orbital along the axis of Vzz holds 1.65 electrons, and the two across it 1.78 each on average; I3's p orbital along the axis of Vzz holds 1.45 electrons, and the two across it 1.86 each on average; I4's p orbital along the axis of Vzz holds 1.66 electrons, and the two across it 1.80 each on average. These counts move charge from anions to cations, so they compare only between sites with like neighbours, and to about 0.03 electron. In our tests such counts followed large changes of a gradient, but not always those of about 10%.", "At Cs and Tl, a coarser mesh of k-points may change the gradient by up to a quarter, or by 0.04 × 10²¹ V/m² where it is small.", "Where the asymmetry is near 1, Vzz's sign and axis say little.", "The remaining notes are on the crystal's structure and ground state.", "The magnetic order is undecided, since the states that were compared may fill their orbitals differently.", "The electrons with a U may settle in several states, and this is the lowest that a search found in this cell.", "The crystal comes out as a metal with its U, which suits insulators: a U favours moments, and an order of charges or orbitals that would open a gap can be missed."]}, "run_times": {"this_property": ["r²SCAN+U single point with electric field gradients, 2 runs (12 atoms, spin-polarised): 79 s (196 k-points) and 10 min (396 k-points) on 16 vCPUs.", "r²SCAN+U single point (12 atoms, 196 k-points, spin-polarised): 4.6 min on 16 vCPUs (Intel Xeon).", "Together these used 4.3 vCPU-hours."]}}